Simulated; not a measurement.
{"step": "CH3CH2CH2CH2* → CH3CH2CH2CH* + H*", "face": "tetragonal MoSi₂(110)", "about": "Part of a network of reactions for the thermal atomic layer deposition of MoSi2 on itself. The slab was cut from the crystal at rev-vdW-DF2's lattice (a = 3.215, c = 7.867 Å), and is 6.8 Å thick, with its lowest 50% of atoms held and Mo and Si outermost. In rev-vdW-DF2 its surface energy is 8% above that of the lowest face that was tried, (112), at chemical potentials midway between those of the film's equilibria with its two neighbouring solids. In rev-vdW-DF2's tests of this slab with Cl, CO and an adatom, a finer k-mesh than the energies' moved an energy of adsorption by up to 0.005 eV (0.2%), a wider cell (where the site was the same) by 0.007 eV (0.3%), and more held layers by 0.04 eV (2.1%), where the percentages are of those energies' mean size. The film is taken to be this form of the crystal, though it may grow in another, or be amorphous.", "method": "Plane-wave PAW DFT in our DFT code. rev-vdW-DF2 made the structures and vibrations, from starts that learned potentials proposed, and r²SCAN+rVV10, optB88-vdW and RPBE are single points on those structures. optB88-vdW is close kin to rev-vdW-DF2, so their agreement shows little, and RPBE has no dispersion, so it binds large fragments too weakly. A star marks what is adsorbed. Each fragment is alone in its cell on a clean face, where a film that grows is crowded and rough. Energies are electronic, with no zero-point energy unless they say so. The slab is Mo28Si56, with its lowest 42 atoms held, in a cell of 1.25 nm² by 25 Å, with a dipole correction. Its k-mesh is 2×2 shifted for structures and 3×3 for energies, which are extrapolated from a Gaussian smearing of 0.2 eV. Each energy had a search for lower electronic states. rev-vdW-DF2's also tested for a magnet, and the other methods have spin only where it found one. Wavenumbers are with the slab held still, so by the reduced mass the stretch of a bond to one of its atoms is too low, by up to about half where that atom is much the lighter. Reactants and products are each at their lowest found, and apart, from runs that aren't among those timed here. Atoms count as bonded within 1.22 times the sum of their covalent radii plus 0.1 Å, and hollows of different stacking aren't told apart.", "search": "The learned potential PET-MAD began 18 scans and 40 guesses with the bonds half made, and refined the lowest, which it also tried at 24 other places. Another learned potential climbed from 32 copies of the lowest tops. DFT tried 4 of the lowest paths, and a lower one may exist. Moves between sites and conformers are taken to be faster than the step. One calculator jumped between all these structures, which is the likely cause of any warning on its trajectory's energy.", "known_errors": ["Against 15 barriers of small molecules on Ru, Rh, Ir and NiAl, derived from measurements (three are those of functionals that match molecular beams, one of them RPBE), the mean absolute error was 0.41 eV (46% of the mean size) in rev-vdW-DF2, 0.50 (55%) in r²SCAN+rVV10, 0.35 (39%) in optB88-vdW and 0.16 (18%) in RPBE. On average rev-vdW-DF2 put the 7 from the gas 0.56 eV (77%) too low, the 5 splittings on the surface 0.29 eV (31%) too low and the 3 recombinations 0.28 eV (22%) too high. In rev-vdW-DF2, 29 differences between them of over 0.2 eV (0.87 on average) were 58% off, and 86% had the right sign. So rev-vdW-DF2 missed our pass mark (0.2 eV and 25%, with differences under 50% off and 85% right in sign). RPBE met it. Trends between faces are barely tested. No measured case had a halogen, a precursor or a large ligand, or was on Mo or a silicide.", "A random 162 steps were searched again on PET-MAD alone, about three times as hard and from another seed. In rev-vdW-DF2 its top was over 0.1 eV lower (about 14% of a typical barrier) in 24, and that much higher in 11. Only 10 of the lower ones were converged saddles that lead to the products, and those were at most 0.5 eV lower.", "As a test of the program alone, VASP made r²SCAN+rVV10 single points on the same structures for 1099 steps of smaller fragments without spin. Its barriers differed from our DFT code's by a mean 0.004 eV (0.6% of their mean size), and by at most 0.03."], "outcome": "The top is a saddle that was converged on DFT's forces, with a negative curvature along its mode. DFT relaxations from its two sides gave the structures before and after it. Those could stop at 0.05 eV/Å, so either may be a shelf and no true minimum.", "top_above_the_reactants_eV": {"rev-vdW-DF2": 0.61, "r²SCAN+rVV10": 0.67, "optB88-vdW": 0.72, "RPBE": 0.86, "range": "0.25 eV, 35% of their mean size (0.11 eV without RPBE)"}, "reaction_energy_eV": {"rev-vdW-DF2": -0.05, "r²SCAN+rVV10": -0.08, "optB88-vdW": 0.09, "RPBE": 0.19, "range": "0.27 eV, 263% of their mean size (0.17 eV without RPBE)", "signs": "differ"}, "rates": {"about": "By transition-state theory, at kT/h over the highest in free energy of the top and the two sides, with no tunnelling, diffusion or count of equivalent paths. Where two fragments meet, a constant is per site, and is to be multiplied by both coverages. The adsorbate's atoms vibrate harmonically on a rigid slab, with imaginary modes and those under 50 cm⁻¹ raised to that, which understates the entropy of what is loosely bound.", "°C": [200, 300, 400], "forward": {"rev-vdW-DF2_zero_point_change_to_the_top_eV": -0.17, "rev-vdW-DF2_prefactor_over_the_top_at_300_°C_per_s": "4.0e+12", "log10_rate_constant_per_s": {"rev-vdW-DF2": [7.9, 8.7, 9.4], "r²SCAN+rVV10": [7.2, 8.2, 8.9], "optB88-vdW": [6.7, 7.8, 8.6], "RPBE": [5.2, 6.6, 7.5], "range": [2.7, 2.1, 1.9], "range_without_RPBE": [1.2, 0.9, 0.8]}}, "backward": {"rev-vdW-DF2_zero_point_change_to_the_top_eV": 0.02, "rev-vdW-DF2_prefactor_over_the_top_at_300_°C_per_s": "4.2e+12", "log10_rate_constant_per_s": {"rev-vdW-DF2": [5.4, 6.7, 7.6], "r²SCAN+rVV10": [4.3, 5.8, 6.8], "optB88-vdW": [5.7, 6.9, 7.8], "RPBE": [5.2, 6.5, 7.5], "range": [1.4, 1.1, 1.0], "range_without_RPBE": [1.4, 1.1, 1.0]}}}, "in_rev-vdW-DF2": {"apart": {"CH3CH2CH2CH2*": "C to 1 Si; H to 1 Mo", "CH3CH2CH2CH*": "C to 1 Mo and 2 Si; H to 1 Mo (×2)", "H*": "H to 1 Mo"}, "along_the_path": {"before": {"eV_against_the_top_on_the_structures_mesh": -0.55, "parting_C1–H2_Å": 1.16, "bonded": "C to 1 Mo and 1 Si; H to 1 Mo (×2)"}, "top": {"eV_against_the_top_on_the_structures_mesh": 0.0, "parting_C1–H2_Å": 1.75, "bonded": "C to 1 Mo and 1 Si; H to 1 Mo (×2)"}, "after": {"eV_against_the_top_on_the_structures_mesh": -0.16, "parting_C1–H2_Å": 2.51, "bonded": "C to 1 Mo and 1 Si; H to 1 Mo (×2)"}}, "at_the_top": {"bonds_to_the_slab_Å": {"C1–Si(s)": [1.89], "C1–Mo(s)": [2.43], "H2–Mo(s)": [1.76], "H9–Mo(s)": [2.17]}, "own_bonds_Å": {"C1–C4": 1.53, "C4–C7": 1.53, "C7–C10": 1.52}, "bader_charge_e": -0.98, "bader_charges_e": {"C1": -0.83, "C4": 0.05, "C7": 0.06, "C10": 0.02}, "work_function_eV": {"clean": 4.45, "with_it": 4.1}, "d_band_centre_of_the_bonded_atoms_when_clean_eV": -0.11, "largest_move_of_a_slab_atom_Å": 0.23, "wavenumbers_cm-1": "760i 66 76 135 141 212 254 327 351 435 486 554 708 821 844 878 956 1004 1041 1067 1154 1185 1241 1260 1314 1348 1360 1415 1437 1443 1723 2592 2898 2925 2932 2945 2953 2992 3008", "structure_Å": "C1 0.00 0.00 1.77; H2 -0.69 1.61 1.72; H3 0.93 0.32 2.28; C4 -1.04 -0.51 2.78; H5 -2.06 -0.24 2.46; H6 -0.89 0.00 3.74; C7 -1.01 -2.03 3.02; H8 -1.85 -2.31 3.67; H9 -1.25 -2.56 2.04; C10 0.31 -2.56 3.56; H11 0.52 -2.12 4.55; H12 0.27 -3.66 3.67; H13 1.15 -2.32 2.90; Si(s) 0.44 -0.97 0.21; Mo(s) -0.44 1.58 -0.02; Mo(s) -1.31 -2.91 -0.10"}}, "run_times": ["a search for a fragment's poses with the learned potential PET-MAD (97 atoms): 661 s on 16 vCPUs (Intel Xeon).", "a search for a step's saddles with the learned potential PET-MAD (97 atoms): 828 s on 16 vCPUs (AMD EPYC).", "rev-vdW-DF2 search for a saddle and its ends in our DFT code, with the learned potential PET-MAD choosing the steps, 2 runs (97 atoms): 531 to 606 s each on 16 vCPUs (AMD EPYC, Intel Xeon).", "rev-vdW-DF2 relaxation of a slab in our DFT code (84 atoms): 23 s on 16 vCPUs (AMD EPYC).", "rev-vdW-DF2 single point on a slab in our DFT code, with a search for lower electronic states, 3 runs (84 to 97 atoms): 23 to 313 s each on 16 vCPUs (AMD EPYC).", "r²SCAN+rVV10 single point on a slab in our DFT code, with a search for lower electronic states, 2 runs (84 to 97 atoms): 89 to 179 s each on 16 vCPUs (AMD EPYC).", "optB88-vdW single point on a slab in our DFT code, with a search for lower electronic states, 2 runs (84 to 97 atoms): 34 to 83 s each on 16 vCPUs (AMD EPYC).", "RPBE single point on a slab in our DFT code, with a search for lower electronic states, 2 runs (84 to 97 atoms): 37 to 136 s each on 16 vCPUs (AMD EPYC, Intel Xeon).", "searches for saddles and their ends with a learned potential, and not DFT (97 atoms): 21 s on one shared H100.", "rev-vdW-DF2 force constants of an adsorbate by finite differences in our DFT code, 3 runs (97 atoms): 348 to 1,267 s each on 16 vCPUs (AMD EPYC, Intel Xeon)."]}